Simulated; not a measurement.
{"formula": "Au2F5", "space_group": "C2/c", "property": "Bader charges", "method": {"name": "r²SCAN, with Bader's analysis of the density", "program": "our DFT code", "known_error": "In our tests on over 100 crystals, our DFT code's and VASP's mean charges of an element differed by 0.01 e in the median, and by about 0.3 e at most, in perchlorates, where our DFT code's match a calculation with all the electrons."}, "notes": ["Sites are numbered by element in the order of the structure's list, and are given only where an element's atoms differ by 0.05 e or more.", "A Bader charge is not an oxidation state: in a salt it's usually smaller, and in an alloy it also counts how the atoms share the space.", "Our own script averages the atoms' charges, and gives any maximum of the density on a bond between two like atoms of a non-metal or metalloid to those atoms.", "The values leave out spin–orbit coupling.", "The remaining notes are on the crystal's structure and ground state.", "The ground state's band edges weren't searched for again with spin–orbit coupling, so its gap with that may be too wide. The ground state's two gaps alone don't show whether spin–orbit coupling has inverted the bands.", "r²SCAN can choose the wrong magnetic order, or give one to a crystal that really has none."], "caution": "The crystal's structure or ground state is in some doubt; see the notes after the results.", "values": {"mean_charges_e": {"Au": 1.39, "F": -0.55}, "charges_of_unlike_sites_e": {"F1": -0.52, "F2": -0.57, "F3": -0.56}, "mean_basin_volumes_Å3": {"Au": 18.3, "F": 14.1}}, "structure": {"cell": {"a": 12.997, "b": 4.54, "c": 8.016, "beta": 111.67}, "sites": [["Au", "8f", 0.1539, 0.2287, 0.2928], ["F", "4e", 0, 0.3837, 0.25], ["F", "8f", 0.1258, 0.0952, 0.9288], ["F", "8f", 0.1878, 0.4217, 0.6637]], "relaxed_in": "r²SCAN", "starting_structure": "a calculated one from the Alexandria database"}, "ground_state": {"method": "r²SCAN", "program": "our DFT code", "energy_above_hull_meV_per_atom": 80, "magnetic_order": "antiferromagnetic"}, "notes_on_the_results": {"notes": ["The basins leave out 3% of the cell, where the density is under 0.001 electrons per bohr³.", "The remaining notes are on the crystal's structure and ground state.", "The crystal's relaxation moved far from the starting structure.", "Another structure of this formula, one built by analogy with a form of Ag₂F₅, in space group P-1, lies 59 meV per atom below the crystal.", "In r²SCAN, a gap as narrow as this crystal's is often half the real one, or less."]}, "run_times": {"this_property": ["Our DFT code, r²SCAN single point with Bader charges (28 atoms, 240 k-points, spin-polarised): 88 s on 16 vCPUs (Intel Xeon)."]}}